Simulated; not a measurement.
{"series": "Core levels after adsorption of the compounds MF4 on bare Rh(111)", "what_changes": "the central atom M", "about": "These values are gathered from the members' own records, and the series may have further members that aren't given here. A pair of members is compared in the methods that have both. The methods disagree on it if two put it in opposite orders, each by more than any stated margin, and it's otherwise too close to tell if one is within that margin. Signs are counted likewise. A percentage is null where the mean size is within the margin. Agreement between methods doesn't show that they're right.", "quantities": [{"quantity": "shift of the named atom's line from the free molecule's, in eV", "methods_and_checks": ["Plane-wave PAW DFT in VASP 6.6.1, as the difference of total energies with and without a core hole, corrected on a surface for the hole's periodic images. Each functional takes the same structure, which r²SCAN+rVV10 in our DFT code relaxed, mostly from a learned potential's proposal. Each element's binding energies are tied to one measured line, so the functionals' agreement on their size shows little, and it's their changes between members that test them. The runs have a frozen core, and on our test molecules r²SCAN's 2p shifts of Al, Si, P and S were on average 6 to 7% larger than all-electron PySCF's, by up to 0.6 eV, and some metals' were off by as large a share or more. A small shift whose initial- and final-state parts nearly cancel can be off by a larger one. A member with unlike atoms of an element gives the sort that its note names. Unless the quantity names an element, that atom can be of another element from one member to the next, as the one that binds comes first. Outside metals each face has its own zero, its vacuum level, so a change of binding energy between faces includes that of their potentials, and spectra wouldn't show it as it stands. Members can differ in their site and coverage, and their own records have the known errors."], "members": [{"member": "SF4", "note": "2p3/2 of S in SF4, bonded to 4 F, and to 2 Rh of the surface; counted from free SF4's S bonded to 4 F; its sort is unchecked against measurements", "r²SCAN": -5.47, "RPBE": -5.37, "PBEsol": -5.13}, {"member": "TiF4", "note": "2p3/2 of Ti in TiF4, bonded to 4 F, and to Rh of the surface; counted from free TiF4's Ti bonded to 4 F; its own record has a doubt; its sort is unchecked against measurements. The runs have no spin, and for such a Ti cases with and without spin compare poorly.", "RPBE": -6.05, "PBEsol": -5.8}]}, {"quantity": "F 1s binding energy from the Fermi level, in eV", "methods_and_checks": ["Plane-wave PAW DFT in VASP 6.6.1, as the difference of total energies with and without a core hole, corrected on a surface for the hole's periodic images. Each functional takes the same structure, which r²SCAN+rVV10 in our DFT code relaxed, mostly from a learned potential's proposal. Each element's binding energies are tied to one measured line, so the functionals' agreement on their size shows little, and it's their changes between members that test them. The runs have a frozen core, and on our test molecules r²SCAN's 2p shifts of Al, Si, P and S were on average 6 to 7% larger than all-electron PySCF's, by up to 0.6 eV, and some metals' were off by as large a share or more. A small shift whose initial- and final-state parts nearly cancel can be off by a larger one. A member with unlike atoms of an element gives the sort that its note names. Unless the quantity names an element, that atom can be of another element from one member to the next, as the one that binds comes first. Outside metals each face has its own zero, its vacuum level, so a change of binding energy between faces includes that of their potentials, and spectra wouldn't show it as it stands. Members can differ in their site and coverage, and their own records have the known errors."], "members": [{"member": "SF4", "note": "1s of F in SF4, bonded to S, and to Rh of the surface; its sort is unchecked against measurements", "r²SCAN": 683.95, "RPBE": 683.87, "PBEsol": 683.94}, {"member": "TiF4", "note": "1s of F in TiF4, bonded to Ti, and to Rh of the surface; its sort is unchecked against measurements", "r²SCAN": 683.48, "RPBE": 683.41, "PBEsol": 683.48}], "agreement": {"margin": 0.1, "all methods": {"on_each_member's_sign": {"agree": 2, "disagree": 0}, "on_each_pair's_order": {"agree": 1, "disagree": 0}}, "RPBE against r²SCAN": {"on_each_member's_sign": {"agree": 2, "disagree": 0}, "on_each_pair's_order": {"agree": 1, "disagree": 0}, "mean_difference": -0.075, "mean_absolute_difference_as_percent_of_the_mean_size": 0.0, "mean_absolute_difference_in_changes_between_members_as_percent_of_their_mean_size": 2.1}, "PBEsol against r²SCAN": {"on_each_member's_sign": {"agree": 2, "disagree": 0}, "on_each_pair's_order": {"agree": 1, "disagree": 0}, "mean_difference": -0.005, "mean_absolute_difference_as_percent_of_the_mean_size": 0.0, "mean_absolute_difference_in_changes_between_members_as_percent_of_their_mean_size": 2.1}}}, {"quantity": "shift from the substrate's own line, of a surface atom that the species has changed, in eV", "methods_and_checks": ["Plane-wave PAW DFT in VASP 6.6.1, as the difference of total energies with and without a core hole, corrected on a surface for the hole's periodic images. Each functional takes the same structure, which r²SCAN+rVV10 in our DFT code relaxed, mostly from a learned potential's proposal. Each element's binding energies are tied to one measured line, so the functionals' agreement on their size shows little, and it's their changes between members that test them. The runs have a frozen core, and on our test molecules r²SCAN's 2p shifts of Al, Si, P and S were on average 6 to 7% larger than all-electron PySCF's, by up to 0.6 eV, and some metals' were off by as large a share or more. A small shift whose initial- and final-state parts nearly cancel can be off by a larger one. A member with unlike atoms of an element gives the sort that its note names. Unless the quantity names an element, that atom can be of another element from one member to the next, as the one that binds comes first. Outside metals each face has its own zero, its vacuum level, so a change of binding energy between faces includes that of their potentials, and spectra wouldn't show it as it stands. Members can differ in their site and coverage, and their own records have the known errors."], "members": [{"member": "SF4", "note": "3d5/2 of surface Rh bonded to 9 Rh, and to F of the species; its sort is unchecked against measurements", "r²SCAN": -0.3, "RPBE": -0.32, "PBEsol": -0.31}, {"member": "TiF4", "note": "3d5/2 of surface Rh bonded to 9 Rh, and to F of the species; its sort is unchecked against measurements", "r²SCAN": -0.25, "RPBE": -0.28, "PBEsol": -0.26}], "agreement": {"margin": 0.1, "all methods": {"on_each_member's_sign": {"agree": 2, "disagree": 0}, "on_each_pair's_order": {"agree": 0, "disagree": 0, "too_close_to_tell": 1}}, "RPBE against r²SCAN": {"on_each_member's_sign": {"agree": 2, "disagree": 0}, "on_each_pair's_order": {"agree": 0, "disagree": 0, "too_close_to_tell": 1}, "mean_difference": -0.025, "mean_absolute_difference_as_percent_of_the_mean_size": 9.1, "mean_absolute_difference_in_changes_between_members_as_percent_of_their_mean_size": null}, "PBEsol against r²SCAN": {"on_each_member's_sign": {"agree": 2, "disagree": 0}, "on_each_pair's_order": {"agree": 0, "disagree": 0, "too_close_to_tell": 1}, "mean_difference": -0.01, "mean_absolute_difference_as_percent_of_the_mean_size": 3.6, "mean_absolute_difference_in_changes_between_members_as_percent_of_their_mean_size": null}}}]}